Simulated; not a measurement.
{"title": "The resistivity that dilute O adds to CaSi2", "method": "Plane-wave PAW DFT in our DFT code, at 570 eV with a Fermi–Dirac smearing of 0.1 eV. In a small cell of 96 sites, r²SCAN relaxed each defect from one or more shaken starts with no symmetry, and the lowest end was searched for lower electronic and magnetic states in each functional but LAK, which is run without spin, and only where r²SCAN finds no moment. A moment that gains under 0.01 eV is dropped. That form, and up to two within 0.2 eV of it, were then relaxed with their symmetry held in a large cell of 192 sites at the crystal's own lattice, which chose between them. The resistivity is that of a lone defect in the infinite metal, to all orders in the large cell's self-consistent potential (on 3×3×3 k-points), and is averaged over its equivalent sites and orientations. One at.% is one defect for each 100 of the crystal's atoms. At the Ca site, a separate search in that small cell began with the guest in holes beside the empty site, or in the place of an unlike neighbour that had moved onto it. A few of its lowest new ends were further starts, and were ranked in the large cell too. One is taken if it's lower by about 0.02 eV or more. PBEsol, RPBE and LAK take the same structure, scaled to their own volume of the crystal. It's the cold, dilute limit, with no phonons, clusters or Kondo effect, and with no spin–orbit coupling unless that is named.", "our tests": "In our r²SCAN tests on about ten symmetric defects in six good metals, a denser mesh or a smearing of 0.04 eV changed the resistivity by at most 2%, and a cell of half the size by at most 4% (or 5% for one very weak scatterer). On 28 impurities' places, about twice as many fresh starts of the same kinds found nothing lower by more than about 0.01 eV, but other kinds of start often did. The functionals' spread is no bound on the error. Every guest between the sites also had a separate search, which began with it in a host atom's place. That found a lower form for about one in twelve, all in compounds, and their records give that form or tell of it. About half of all the guests between the sites also had a wider search in VASP, which led to a form lower than ours for about 4% of them, so some of the rest probably have one too. Where H, B, C, N, O, F, P, S, Cl or Ar stands for a host atom, it was also searched from farther off that site. That found a lower form or pair at about one site in five, as their records say. Other guests had that search only in a few roomy hosts. About 600 of the searched sites also had a wider search in VASP, which led to a still lower form or pair at about 4% of them, so some of the rest probably have one too.", "lab check": "This method passed its lab check on elemental metals. The main method differed from the measured residual resistivities of 67 solutes and vacancies, in 12 elemental metals, by 30% on average, where our limit for passing is 35%. The 6 vacancies were off by a factor of 1.6 on average (5 too high), and the 12 solutes in cobalt by a factor of 1.6 on average (11 too low). The worst was a magnetic solute, too low by a factor of 4.9 in r²SCAN, but within a quarter in three other functionals. The main method differed from 6 less certain values, among them Ru's only two, by a factor of 2.3 on average. We found no measurement for Rh, Ir or a compound.", "host": {"formula": "CaSi2", "structure": "space group R-3m", "space group": "R-3m (166)", "a, b and c in r²SCAN, Å": [3.87, 3.87, 30.311]}, "defects": [{"defect": "O between the sites", "the added resistivity in the dilute limit, in µΩ·cm per at.%, as a mean over directions": {"r²SCAN": 21.9, "PBEsol": 18.1, "RPBE": 20.3, "LAK": 26.7}, "the methods' range, as % of their mean": 40, "that resistivity along each axis, in r²SCAN": {"a": 9.24, "c": 47.1}, "that resistivity from the small cell, in r²SCAN": {"relaxed": 18.9}, "the relaxed defect, in r²SCAN": {"nearest atoms' distances from it, Å (and those of their sites in the perfect crystal)": ["1 Si at 1.66 (1.44)"], "largest move of a host atom, Å": 0.23, "swelling of the crystal at a fixed number of sites, Å³, from the stress": 5.3, "Bader charge, e": -1.64, "host atoms' median Bader charges, e": {"Ca": 1.35}}, "search": {"starts": 7, "of which ended in this form": 3, "next lowest ends, in r²SCAN": [{"eV higher, in the small cell": 0.26, "nearest atoms": {"Si": 1}, "shortest distance, Å": 1.67}, {"eV higher, in the small cell": 2.02, "nearest atoms": {"Si": 2}, "shortest distance, Å": 1.72}, {"eV higher, in the small cell": 2.18, "nearest atoms": {"Si": 1}, "shortest distance, Å": 1.72}]}}, {"defect": "O in a hole 2.5 Å from a vacancy on the Ca site", "the added resistivity in the dilute limit, in µΩ·cm per at.%, as a mean over directions": {"r²SCAN": 71.5, "PBEsol": 55.3, "RPBE": 64.1, "LAK": 88.4}, "the methods' range, as % of their mean": 47, "that resistivity along each axis, in r²SCAN": {"a": 60.3, "c": 93.8}, "that resistivity from the small cell, in r²SCAN": {"relaxed": 74.5}, "the relaxed defect, in r²SCAN": {"nearest atoms' distances from it, Å (and those of their sites in the perfect crystal)": ["1 Si at 1.63 (1.44)"], "largest move of a host atom, Å": 0.19, "distance from the site's middle, Å": 2.46, "swelling of the crystal at a fixed number of sites, Å³, from the stress": 3.8, "Bader charge, e": -1.6, "host atoms' median Bader charges, e": {"Ca": 1.35}}, "search": {"starts": 7, "of which ended in this form": 1, "next lowest ends, in r²SCAN": [{"eV higher, in the large cell": 0.28, "nearest atoms": {"Si": 1}, "shortest distance, Å": 1.63}, {"eV higher, in the small cell": 2.13, "nearest atoms": {"Si": 2}, "shortest distance, Å": 1.69}, {"eV higher, in the small cell": 2.54, "nearest atoms": {"Si": 1}, "shortest distance, Å": 1.65}]}, "doubts": ["Some of these results are doubtful; see the notes after them."], "notes_on_the_results": {"doubts": ["In r²SCAN it lies 0.4 eV above two separate defects, O between the sites and a vacancy on the Ca site, so it's probably only metastable against parting into those."]}}, {"defect": "O beside a vacancy on the Si site 6c (number 1)", "the added resistivity in the dilute limit, in µΩ·cm per at.%, as a mean over directions": {"r²SCAN": 98.8, "PBEsol": 76.2, "RPBE": 92.4, "LAK": 123.0}, "the methods' range, as % of their mean": 48, "that resistivity along each axis, in r²SCAN": {"a": 82.4, "c": 132.0}, "that resistivity from the small cell, in r²SCAN": {"relaxed": 107.0, "with the host's atoms left on their sites": 120.0}, "the relaxed defect, in r²SCAN": {"nearest atoms' distances from it, Å (and those of their sites in the perfect crystal)": ["1 Si at 1.70 (1.25)"], "largest move of a host atom, Å": 0.51, "distance from the site's middle, Å": 2.81, "swelling of the crystal at a fixed number of sites, Å³, from the stress": -3.4, "Bader charge, e": -1.63, "host atoms' median Bader charges, e": {"Ca": 1.36}}, "search": {"starts": 10, "of which ended in this form": 1, "next lowest ends, in r²SCAN": [{"eV higher, in the small cell": 0.52, "nearest atoms": {"Si": 1}, "shortest distance, Å": 1.68}]}}, {"defect": "O off the middle of the Si site 6c (number 2)", "the added resistivity in the dilute limit, in µΩ·cm per at.%, as a mean over directions": {"r²SCAN": 47.3, "PBEsol": 38.1, "RPBE": 41.2, "LAK": 59.9}, "the methods' range, as % of their mean": 47, "that resistivity along each axis, in r²SCAN": {"a": 48.3, "c": 45.2}, "that resistivity from the small cell, in r²SCAN": {"relaxed": 51.7, "with the host's atoms left on their sites": 79.3}, "the relaxed defect, in r²SCAN": {"nearest atoms' distances from it, Å (and those of their sites in the perfect crystal)": ["1 Si at 1.74 (2.39)"], "largest move of a host atom, Å": 0.65, "distance from the site's middle, Å": 1.13, "swelling of the crystal at a fixed number of sites, Å³, from the stress": 1.0, "Bader charge, e": -1.61, "host atoms' median Bader charges, e": {"Ca": 1.36}}, "search": {"starts": 6, "of which ended in this form": 3, "next lowest ends, in r²SCAN": [{"eV higher, in the small cell": 0.88, "nearest atoms": {"Si": 2}, "shortest distance, Å": 1.83}, {"eV higher, in the small cell": 0.96, "nearest atoms": {"Si": 2}, "shortest distance, Å": 1.78}]}, "doubts": ["Some of these results are doubtful; see the notes after them."], "notes_on_the_results": {"doubts": ["In r²SCAN it lies 0.2 eV above two separate defects, O between the sites and a vacancy on the Si site 6c (number 2), so it's probably only metastable against parting into those.", "In r²SCAN, RPBE and LAK the program warns that the defect's disturbance fills the supercell."]}}], "where it sits": {"about": "Each place's energy over the lowest one's, in eV, with any host atom that it replaces returned to the crystal. Vibrations are left out, and this doesn't say how much dissolves. The energies depend on the host's chemical potentials, and are given at the two outer bounds, where one of its own point defects costs nothing. A compound that forms a second phase first can stop an eV or more short of either. A functional is left out if those defects lack it, or if in it they would form by themselves. A place that is lowest at both bounds is lowest at any composition, and otherwise these don't settle it.", "at the bound that is rich in Ca": {"between the sites": {"r²SCAN": 0.0, "PBEsol": 0.0, "RPBE": 0.0}, "in a hole 2.5 Å from a vacancy on the Ca site": {"r²SCAN": 3.18, "PBEsol": 3.27, "RPBE": 2.53}, "beside a vacancy on the Si site 6c (number 1)": {"r²SCAN": 0.13, "PBEsol": 0.15, "RPBE": 0.1}, "off the middle of the Si site 6c (number 2)": {"r²SCAN": 2.06, "PBEsol": 1.98, "RPBE": 1.86}}, "at the bound that is rich in Si": {"between the sites": {"r²SCAN": 0.0, "PBEsol": 0.0, "RPBE": 0.0}, "in a hole 2.5 Å from a vacancy on the Ca site": {"r²SCAN": 0.37, "PBEsol": 0.47, "RPBE": 0.28}, "beside a vacancy on the Si site 6c (number 1)": {"r²SCAN": 1.53, "PBEsol": 1.55, "RPBE": 1.23}, "off the middle of the Si site 6c (number 2)": {"r²SCAN": 3.47, "PBEsol": 3.38, "RPBE": 2.99}}, "halfway between those": {"between the sites": {"r²SCAN": 0.0, "PBEsol": 0.0, "RPBE": 0.0}, "in a hole 2.5 Å from a vacancy on the Ca site": {"r²SCAN": 1.78, "PBEsol": 1.87, "RPBE": 1.41}, "beside a vacancy on the Si site 6c (number 1)": {"r²SCAN": 0.83, "PBEsol": 0.85, "RPBE": 0.67}, "off the middle of the Si site 6c (number 2)": {"r²SCAN": 2.77, "PBEsol": 2.68, "RPBE": 2.43}}}, "series": ["The resistivity of O between the sites in conductors for wiring", "The resistivity of foreign atoms between the sites of CaSi2", "The resistivity of O in place of an atom in conductors for wiring", "The resistivity of foreign atoms on the Ca site of CaSi2", "The resistivity of foreign atoms on the Si site 6c (number 1) of CaSi2", "The resistivity of foreign atoms on the Si site 6c (number 2) of CaSi2"], "structures, in r²SCAN": {"crystal": {"primitive vectors, Å": [[-1.9348, 3.3512, 0.0], [1.9348, 3.3512, 0.0], [0.0, 2.2341, -10.1035]], "atoms, Å": ["Ca 0 6.7024 -2.4266", "Ca 0 2.2341 -7.677", "Si 0 4.4683 -0.4047", "Si 0 4.4683 -9.6988", "Si 0 2.2341 -4.5754", "Si 0 6.7024 -5.5281"], "supercell, in primitive vectors": [[0, 4, 0], [-4, 0, 0], [-2, -2, 2]]}, "O between the sites": {"place in the crystal, Å": [0.0, 6.702, -6.965], "nearest atoms, from there": ["O 0 0 0", "Si 0 0 1.664", "Ca -1.871 -1.08 -0.71", "Ca 0 2.161 -0.71", "Ca 1.871 -1.08 -0.71", "Si -1.965 -1.135 2.458", "Si 0 2.269 2.458", "Si 1.965 -1.135 2.458", "Si -1.944 1.122 -2.782", "Si 0 -2.244 -2.782", "Si 1.944 1.122 -2.782", "Si 0 0 -3.591", "Si -1.936 3.34 1.45", "Si -3.861 0.007 1.45", "Si 1.924 -3.347 1.45", "Si 3.861 0.007 1.45", "Si 1.936 3.34 1.45", "Si -1.924 -3.347 1.45", "Ca -3.865 2.231 -0.714", "Ca 0 -4.463 -0.714", "Ca 3.865 2.231 -0.714", "Ca 0 0 4.665", "Si -3.874 2.237 2.405", "Si 0 -4.473 2.405", "Si 3.874 2.237 2.405"]}, "O in a hole 2.5 Å from a vacancy on the Ca site": {"place of the site that lost its atom, Å": [0.0, 6.702, -2.427], "nearest atoms, from there": ["O 0 2.359 -0.715", "Si 0 -2.186 1.989", "Si -1.914 1.108 2.041", "Si 1.914 1.108 2.041", "Si -1.94 -1.12 -2.169", "Si 1.94 -1.12 -2.169", "Si 0 -0.06 -3.128", "Si 0 2.195 -2.333", "Si 1.931 -1.115 2.865", "Si -1.931 -1.115 2.865", "Si 0 2.237 2.89", "Ca -1.851 3.271 -0.005", "Ca 1.851 3.271 -0.005", "Ca -3.773 0.002 -0.017", "Ca 3.773 0.002 -0.017", "Ca 1.899 -3.28 -0.023", "Ca -1.899 -3.28 -0.023", "Ca 0 0.003 4.873", "Si -3.861 -2.227 2.029", "Si 3.861 -2.227 2.029", "Si 0 4.484 2.09", "Si -3.861 2.221 -2.179", "Si 3.861 2.221 -2.179", "Si 0 -4.464 -2.172", "Si -1.964 3.354 -3.183", "Si 1.964 3.354 -3.183"]}, "O beside a vacancy on the Si site 6c (number 1)": {"place in the crystal, Å": [0.0, 4.468, -0.405], "nearest atoms, from there": ["Si 0 -2.059 0.329", "Si 1.77 1.006 0.598", "Si -1.77 1.006 0.598", "O 0 -1.951 2.022", "Ca 0 2.19 -1.897", "Ca 1.928 -1.105 -1.927", "Ca -1.928 -1.105 -1.927", "Ca 0 2.217 2.772", "Ca 1.897 -1.073 2.812", "Ca -1.897 -1.073 2.812", "Si -1.96 3.309 0.06", "Si 1.96 3.309 0.06", "Si -3.862 0.033 0.05", "Si 3.862 0.033 0.05", "Si 1.937 -3.414 -0.087", "Si -1.937 -3.414 -0.087", "Si 3.835 -2.242 0.77", "Si -3.835 -2.242 0.77", "Si 0 4.456 0.795", "Si -1.919 1.099 -4.138", "Si 1.919 1.099 -4.138", "Si 0 -2.233 -4.145", "Ca -3.834 2.207 -1.987", "Ca 3.834 2.207 -1.987", "Ca 0 -4.519 -2.057", "Ca 0 -4.212 2.706", "Si 0 0.046 5.007"]}, "O off the middle of the Si site 6c (number 2)": {"place in the crystal, Å": [0.0, 2.234, -4.575], "nearest atoms, from there": ["O 0.615 0.355 0.883", "Si 1.533 0.885 -0.493", "Ca 0.174 -1.846 1.764", "Ca -1.512 1.074 1.764", "Si -0.002 -2.437 -1.134", "Si -2.111 1.217 -1.134", "Ca -0.101 -0.058 -2.965", "Ca 2.062 1.19 2.359", "Si 3.791 -0.012 0.079", "Si 1.885 3.289 0.079", "Si -3.875 0.024 -0.066", "Si -1.917 -3.368 -0.066", "Si -1.982 3.365 -0.073", "Si 1.923 -3.399 -0.073", "Si 3.863 -2.24 -0.926", "Si -0.008 4.466 -0.926", "Si -1.861 -1.074 4.031", "Si -3.865 -2.231 -0.992", "Si 1.968 -1.128 4.192", "Si 0.008 2.269 4.192", "Ca 3.777 -0.04 -3.001", "Ca 1.854 3.29 -3.001", "Ca -3.819 -2.205 2.086", "Si 0.03 0.017 4.973", "Ca 3.896 -2.252 2.154", "Ca -0.002 4.501 2.154"]}}, "run_times": ["r²SCAN relaxation of the perfect crystal in our DFT code (6 atoms): 43 s on 8 vCPUs (AMD EPYC).", "r²SCAN relaxations from several starts, without symmetry, in our DFT code, 5 runs (96 to 97 atoms): 434 to 5,056 s each on 16 vCPUs (AMD EPYC, Intel Xeon).", "r²SCAN search for lower electronic states in our DFT code, 4 runs (96 to 97 atoms): 254 to 601 s each on 16 vCPUs (AMD EPYC, Intel Xeon, Intel Xeon 6975P-C).", "PBEsol stresses of the perfect crystal, for its volume, in our DFT code (6 atoms): 75 s on 8 vCPUs (AMD EPYC).", "PBEsol search for lower electronic states in our DFT code, 4 runs (96 to 97 atoms): 303 to 494 s each on 16 vCPUs (Intel Xeon, Intel Xeon 6975P-C).", "RPBE stresses of the perfect crystal, for its volume, in our DFT code (6 atoms): 72 s on 8 vCPUs (AMD EPYC).", "RPBE search for lower electronic states in our DFT code, 4 runs (96 to 97 atoms): 261 to 489 s each on 16 vCPUs (AMD EPYC, Intel Xeon, Intel Xeon Platinum 8488C).", "r²SCAN relaxation in our DFT code (193 atoms): 529 s on 16 vCPUs (AMD EPYC 9755).", "r²SCAN residual resistivity in our DFT code, 9 runs (96 to 193 atoms): 279 to 1,861 s each on 16 vCPUs (AMD EPYC, AMD EPYC 9R45, Intel Xeon, Intel Xeon 6975P-C, Intel Xeon Platinum 8488C).", "PBEsol residual resistivity in our DFT code, 4 runs (192 to 193 atoms): 277 to 857 s each on 16 vCPUs (AMD EPYC, Intel Xeon, Intel Xeon 6975P-C).", "RPBE residual resistivity in our DFT code, 4 runs (192 to 193 atoms): 566 to 1,214 s each on 16 vCPUs (AMD EPYC, Intel Xeon, Intel Xeon Platinum 8488C).", "LAK stresses of the perfect crystal, for its volume, in our DFT code (6 atoms): 51 s on 8 vCPUs (AMD EPYC).", "LAK residual resistivity in our DFT code (193 atoms): 873 s on 16 vCPUs (Intel Xeon).", "r²SCAN single point on the perfect supercell in our DFT code, 2 runs (96 to 192 atoms): 27 to 42 s each on 16 vCPUs (AMD EPYC).", "PBEsol single point on the perfect supercell in our DFT code (192 atoms): 38 s on 16 vCPUs (AMD EPYC).", "RPBE single point on the perfect supercell in our DFT code (192 atoms): 34 s on 16 vCPUs (AMD EPYC).", "r²SCAN stresses of the perfect crystal, for its volume, in our DFT code (6 atoms): 91 s on 8 vCPUs (AMD EPYC).", "r²SCAN relaxation in our DFT code, in which at least one calculation stopped for want of memory, 4 runs: 268 to 1,025 s each on 16 vCPUs (Intel Xeon).", "r²SCAN relaxation in our DFT code, 4 runs (192 atoms): 26 to 37 s each on one H100.", "LAK residual resistivity in our DFT code, in which at least one calculation stopped for want of memory, 3 runs: 87 to 171 s each on 16 vCPUs (AMD EPYC, Intel Xeon).", "LAK residual resistivity in our DFT code, 3 runs (192 atoms): 30 to 46 s each on one H100.", "r²SCAN residual resistivity in our DFT code, in which at least one calculation stopped for want of memory: 657 s on 16 vCPUs (Intel Xeon 6975P-C).", "r²SCAN residual resistivity in our DFT code (192 atoms): 51 s on one H100."]}